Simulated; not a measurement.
{"material": "amorphous SiO₂/largely crystalline HfO₂ with an oxide layer of 75% Ho and 25% Ba", "family": "dipole layers between amorphous silica and largely crystalline hafnia", "design": {"dopant": "Ba", "codopant": "Ho", "share": 75}, "added_cations_1e14_per_cm2": {"Ba": 1.81, "Ho": 5.44}, "method": "Learned potentials made this structure. NEP89 quenched the two films, and PET-MAD relaxed them, and then, with every mass set to 25 u, melted the middle of the stack at 5000 K, held it at 3200 K for 4.5 ps, cooled it to 1400 K in 9 ps and then to 100 K, and relaxed it. r²SCAN in our DFT code at 500 eV (PAW, Γ point, dipole correction) then relaxed it for up to 12 steps, towards 0.12 eV/Å. Atoms tagged 0 stayed where the potentials put them, and those tagged 2 moved as one body. The undoped stacks' and crystalline oxides' values were calculated beforehand in our DFT code, with the same PAW files. A threshold shift is the vacuum step of a blank, which is the same stack with a layer of HfO₂, less this stack's. The learned potential is poor for open 4f shells, so it melted Y in place of Ho, and only the DFT relaxation tells the two apart. There Ho is trivalent, with its 4f electrons held in the core, so their levels are left out of the gap.", "check_against_measurements": "This method missed its check: for six elements, differences between mean shifts were 0.32 V off, where 0.25 was allowed and predicting no change gives 0.44. That supports a large change's direction, and not its size. The other quantities are unchecked. No measured shift was compared for Ba. No measured shift was compared for Ho.", "limits": "There is no silicon channel, gate metal or fixed charge, and the layer was put at the interface by hand. The potentials have no explicit long-range electrostatics. PET-MAD's energies favour large dipoles more than r²SCAN's do, so it probably exaggerates differences between layers. The slab's free faces can set its gap. The melt's height is fixed by an assumed volume for each oxide, which the added thickness mostly repeats.", "note": "This is one small glass. Its step scatters from glass to glass by 0.6 to 1.2 V, depending on the layer, so only the mean of many is a prediction. A state's shares are as our DFT code divides it among the atoms, and another division would give other shares.", "caution": "Some of these results are doubtful; see the notes after them.", "zero_of_the_shifts": "The blank only adds HfO₂ to HfO₂, which should shift nothing, yet its vacuum step lies 0.26 ± 0.05 V from that of the stack with no layer, for an unknown cause. So the zero of these shifts is unsure by about that much, and those from the blank were mostly more negative than the measured ones.", "threshold_shift_of_all_cells_V": {"mean": -0.553, "standard_error": 0.078, "cells": 128, "mean_from_the_stack_with_no_layer": -0.289}, "r2SCAN": {"vacuum_step_hafnia_less_silica_eV": 0.171, "slab_gap_eV": 4.021, "highest_filled_state_shares": {"O": 0.96, "Si": 0.0, "Hf": 0.04, "Ho": 0.0, "Ba": 0.0}, "lowest_empty_state_shares": {"O": 0.65, "Si": 0.25, "Hf": 0.01, "Ho": 0.02, "Ba": 0.08}, "threshold_shift_V": -1.671, "largest_force_left_eV_per_angstrom": 0.094, "dopants": {"Ba": {"effective_coordination_number": 5.16, "oxygen_bond_angstrom": 2.703, "share_of_its_oxygens_on_Si": 1.0, "share_of_its_oxygens_on_Hf": 0.08}, "Ho": {"effective_coordination_number": 5.62, "oxygen_bond_angstrom": 2.251, "share_of_its_oxygens_on_Si": 0.48, "share_of_its_oxygens_on_Hf": 0.63}}, "Si_O_Si_bridges": 40, "oxygens_on_one_Si": 16, "O_O_bonds": 0}, "structure_from_the_learned_potentials": {"cell_angstrom": [10.5, 10.5, 29.0], "elements": "O Si O O O O Si O O O Si O O O Si O O Si O Si O Si O O O Si O Si Si O Si Si O O O O Si O O O O O Si O O O O O Si Si Si Si O O O O O O O O Si O O Si Si Si O O Si O Si O O Hf O Hf Hf Hf Hf O Hf O Hf Hf O O Hf O Hf O Hf O Hf O O Hf O O O Hf O Hf O O O O O O O O O O Hf O O O O O O O O O O O Hf Hf Hf O Hf O O Hf O O O O Hf O Hf O Hf O O O O Ho O Ba O O O Ho O O O Ba Ho O O Ho Ho O Ho", "tags": "0101000010011010010001010111010000100011110111101101010110111110100100111122112212211212121122221111122122211221212221111222122111121211122221211111111111111111111", "positions_angstrom": [[2.121, 7.28, 5.181], [6.563, 9.56, 9.559], [10.264, 1.556, 7.916], [6.828, 5.129, 13.718], [2.691, 8.242, 7.67], [8.355, 8.876, 6.735], [4.831, 10.38, 6.064], [0.05, 10.174, 5.955], [5.477, 1.289, 11.29], [6.27, 8.581, 8.303], [0.687, 0.964, 6.692], [2.652, 9.65, 10.914], [1.571, 2.573, 9.704], [10.127, 7.461, 5.552], [2.098, 8.148, 11.308], [0.096, 8.623, 7.968], [5.405, 4.219, 6.33], [5.38, 4.517, 9.856], [1.073, 3.748, 7.52], [0.381, 2.865, 8.675], [3.674, 9.359, 5.486], [9.132, 3.108, 11.093], [3.021, 3.514, 5.658], [7.827, 9.271, 10.472], [0.8, 4.905, 5.197], [7.288, 5.471, 12.152], [9.386, 9.805, 17.985], [2.903, 2.721, 10.595], [0.868, 6.426, 5.764], [6.31, 3.215, 9.545], [1.425, 3.586, 5.945], [3.498, 0.993, 8.287], [4.831, 1.484, 5.59], [4.603, 10.494, 7.657], [5.184, 9.397, 10.45], [6.742, 6.724, 6.573], [9.913, 8.779, 6.505], [4.023, 2.496, 7.889], [3.502, 1.177, 9.958], [2.486, 6.128, 14.271], [6.708, 0.635, 9.067], [8.422, 4.351, 11.751], [6.857, 8.356, 6.817], [3.883, 3.933, 10.256], [3.277, 7.417, 12.16], [9.71, 3.479, 9.6], [5.999, 5.258, 11.143], [1.055, 6.288, 7.383], [3.32, 7.477, 13.843], [7.732, 5.932, 14.859], [1.317, 7.613, 8.273], [8.949, 8.794, 16.671], [0.813, 2.128, 5.542], [0.715, 8.167, 12.16], [2.126, 0.716, 7.435], [4.245, 10.341, 12.821], [2.457, 2.684, 12.132], [6.137, 9.443, 5.821], [8.09, 1.858, 10.933], [1.584, 7.459, 9.858], [4.207, 10.461, 11.22], [10.319, 2.46, 12.0], [4.788, 7.744, 14.406], [5.452, 5.758, 6.944], [6.594, 1.764, 10.228], [3.242, 7.932, 6.152], [4.287, 6.706, 6.337], [7.405, 7.474, 15.118], [4.372, 2.923, 6.346], [5.309, 5.519, 8.55], [1.083, 2.333, 13.082], [10.121, 8.648, 15.62], [7.747, 9.61, 20.246], [7.737, 1.014, 17.495], [2.5, 3.257, 21.798], [4.251, 4.671, 22.284], [4.272, 5.673, 18.474], [5.773, 3.427, 16.296], [4.25, 9.919, 22.298], [6.005, 5.783, 22.004], [6.012, 8.391, 19.739], [9.499, 3.254, 21.802], [0.75, 4.669, 22.284], [9.349, 8.454, 19.697], [4.266, 4.386, 20.129], [2.5, 0.531, 22.002], [7.661, 5.75, 18.432], [4.249, 8.545, 23.769], [2.476, 8.25, 19.659], [7.746, 3.296, 23.757], [4.201, 0.336, 18.28], [7.485, 5.032, 16.239], [9.501, 2.003, 23.386], [2.5, 8.505, 21.814], [4.247, 3.299, 23.755], [0.751, 9.917, 22.298], [7.782, 1.891, 19.429], [7.708, 9.796, 16.199], [2.533, 9.569, 18.203], [0.957, 5.583, 18.353], [0.516, 7.213, 19.481], [7.752, 4.669, 22.287], [0.75, 6.103, 23.815], [4.28, 7.162, 19.93], [4.251, 0.86, 23.814], [5.997, 3.259, 21.8], [5.998, 8.507, 21.814], [0.714, 1.973, 19.885], [2.319, 8.645, 14.398], [0.751, 0.859, 23.816], [0.753, 3.298, 23.755], [2.6, 6.815, 18.112], [2.501, 7.25, 23.393], [9.443, 4.668, 18.188], [7.756, 6.103, 23.818], [9.5, 0.526, 22.006], [6.002, 0.532, 22.004], [7.745, 7.085, 19.936], [9.652, 2.026, 17.656], [5.768, 1.882, 17.737], [0.662, 9.63, 20.161], [9.502, 5.781, 22.0], [9.498, 8.503, 21.813], [4.25, 6.104, 23.813], [6.019, 2.932, 19.732], [7.749, 9.917, 22.3], [6.001, 2.007, 23.385], [0.774, 5.161, 16.404], [2.566, 2.928, 19.661], [7.778, 4.391, 20.143], [4.226, 2.687, 15.32], [2.501, 2.008, 23.383], [4.327, 1.826, 19.879], [2.499, 5.784, 21.999], [2.606, 1.656, 18.009], [4.24, 9.663, 20.121], [9.514, 3.103, 19.61], [7.751, 0.858, 23.819], [9.502, 7.25, 23.393], [0.751, 8.545, 23.769], [6.002, 7.252, 23.395], [2.601, 4.296, 18.153], [7.746, 8.543, 23.771], [6.056, 9.756, 18.245], [9.312, 5.659, 14.563], [0.44, 7.256, 14.24], [4.372, 10.208, 16.297], [10.083, 10.133, 10.869], [8.74, 7.469, 17.639], [1.254, 0.828, 13.544], [6.077, 4.352, 18.281], [0.787, 0.462, 18.364], [0.782, 4.449, 20.079], [7.603, 2.372, 16.014], [5.938, 7.002, 18.022], [6.688, 8.878, 12.894], [5.76, 8.47, 16.302], [7.884, 6.917, 12.139], [0.905, 3.314, 14.352], [3.137, 0.204, 14.573], [2.686, 4.351, 15.561], [4.539, 5.115, 16.457], [9.573, 3.825, 15.965]]}, "structure_after_r2SCAN": {"cell_angstrom": [10.5, 10.5, 29.0], "elements": "O Si O O O O Si O O O Si O O O Si O O Si O Si O Si O O O Si O Si Si O Si Si O O O O Si O O O O O Si O O O O O Si Si Si Si O O O O O O O O Si O O Si Si Si O O Si O Si O O Hf O Hf Hf Hf Hf O Hf O Hf Hf O O Hf O Hf O Hf O Hf O O Hf O O O Hf O Hf O O O O O O O O O O Hf O O O O O O O O O O O Hf Hf Hf O Hf O O Hf O O O O Hf O Hf O Hf O O O O Ho O Ba O O O Ho O O O Ba Ho O O Ho Ho O Ho", "tags": "0101000010011010010001010111010000100011110111101101010110111110100100111122112212211212121122221111122122211221212221111222122111121211122221211111111111111111111", "positions_angstrom": [[2.121, 7.28, 5.181], [6.588, 9.574, 9.545], [10.264, 1.556, 7.916], [6.78, 5.119, 13.589], [2.691, 8.242, 7.67], [8.355, 8.876, 6.735], [4.831, 10.38, 6.064], [0.05, 10.174, 5.955], [5.456, 1.254, 11.264], [6.27, 8.581, 8.303], [0.687, 0.964, 6.692], [2.657, 9.576, 10.859], [1.546, 2.547, 9.713], [10.127, 7.461, 5.552], [2.139, 8.05, 11.256], [0.096, 8.623, 7.968], [5.405, 4.219, 6.33], [5.321, 4.504, 9.834], [1.073, 3.748, 7.52], [0.381, 2.865, 8.675], [3.674, 9.359, 5.486], [9.077, 3.166, 11.022], [3.021, 3.514, 5.658], [7.864, 9.336, 10.45], [0.8, 4.905, 5.197], [7.2, 5.53, 12.037], [9.324, 9.669, 17.549], [2.879, 2.693, 10.59], [0.868, 6.426, 5.764], [6.255, 3.209, 9.537], [1.425, 3.586, 5.945], [3.498, 0.993, 8.287], [4.831, 1.484, 5.59], [4.603, 10.494, 7.657], [5.204, 9.376, 10.418], [6.742, 6.724, 6.573], [9.913, 8.779, 6.505], [4.023, 2.496, 7.889], [3.472, 1.151, 9.951], [2.657, 5.894, 14.017], [6.682, 0.648, 9.038], [8.341, 4.445, 11.568], [6.857, 8.356, 6.817], [3.826, 3.918, 10.224], [3.382, 7.312, 11.977], [9.693, 3.513, 9.543], [5.883, 5.283, 11.106], [1.055, 6.288, 7.383], [3.457, 7.27, 13.643], [7.802, 5.851, 14.653], [1.317, 7.613, 8.273], [8.846, 8.575, 16.232], [0.813, 2.128, 5.542], [0.799, 8.012, 12.16], [2.126, 0.716, 7.435], [4.214, 10.275, 12.77], [2.43, 2.636, 12.123], [6.137, 9.443, 5.821], [8.058, 1.895, 10.91], [1.592, 7.382, 9.827], [4.197, 10.405, 11.175], [10.265, 2.567, 11.961], [4.946, 7.553, 14.145], [5.452, 5.758, 6.944], [6.569, 1.762, 10.212], [3.242, 7.932, 6.152], [4.287, 6.706, 6.337], [7.594, 7.409, 15.036], [4.372, 2.923, 6.346], [5.309, 5.519, 8.55], [1.024, 2.241, 12.977], [10.108, 8.508, 15.26], [7.732, 9.457, 19.851], [7.777, 0.883, 17.105], [2.477, 3.077, 21.412], [4.227, 4.491, 21.898], [4.266, 5.524, 18.133], [5.799, 3.294, 15.948], [4.227, 9.738, 21.912], [5.981, 5.603, 21.618], [6.004, 8.211, 19.385], [9.476, 3.073, 21.416], [0.727, 4.488, 21.898], [9.325, 8.326, 19.297], [4.22, 4.209, 19.737], [2.476, 0.351, 21.616], [7.663, 5.584, 18.125], [4.226, 8.364, 23.384], [2.46, 8.113, 19.281], [7.723, 3.116, 23.371], [4.182, 0.185, 17.931], [7.558, 4.928, 15.998], [9.478, 1.822, 23.0], [2.476, 8.325, 21.428], [4.223, 3.119, 23.369], [0.728, 9.736, 21.912], [7.791, 1.729, 19.043], [7.641, 9.69, 15.8], [2.507, 9.422, 17.798], [0.936, 5.48, 18.003], [0.516, 7.064, 19.144], [7.729, 4.489, 21.902], [0.726, 5.923, 23.429], [4.266, 7.001, 19.576], [4.227, 0.68, 23.429], [5.974, 3.078, 21.414], [5.974, 8.326, 21.429], [0.707, 1.789, 19.494], [2.456, 8.402, 14.29], [0.728, 0.679, 23.43], [0.73, 3.117, 23.369], [2.604, 6.675, 17.756], [2.477, 7.07, 23.008], [9.476, 4.509, 17.834], [7.732, 5.922, 23.432], [9.477, 0.346, 21.621], [5.979, 0.351, 21.618], [7.733, 6.925, 19.602], [9.668, 1.891, 17.279], [5.796, 1.721, 17.356], [0.635, 9.486, 19.748], [9.478, 5.601, 21.614], [9.475, 8.322, 21.427], [4.227, 5.924, 23.428], [6.016, 2.748, 19.354], [7.726, 9.736, 21.914], [5.977, 1.827, 22.999], [0.759, 5.263, 16.007], [2.533, 2.77, 19.266], [7.775, 4.21, 19.766], [4.232, 2.566, 15.032], [2.478, 1.827, 22.998], [4.302, 1.668, 19.479], [2.476, 5.603, 21.613], [2.572, 1.501, 17.594], [4.195, 9.502, 19.739], [9.525, 2.93, 19.251], [7.727, 0.677, 23.434], [9.478, 7.069, 23.008], [0.727, 8.364, 23.384], [5.979, 7.072, 23.009], [2.551, 4.15, 17.728], [7.722, 8.363, 23.385], [6.019, 9.583, 17.904], [9.325, 5.497, 14.242], [0.586, 6.936, 14.229], [4.408, 10.062, 15.954], [10.175, 10.075, 11.086], [8.764, 7.326, 17.346], [1.116, 0.677, 13.254], [6.066, 4.193, 17.94], [0.753, 0.294, 17.969], [0.789, 4.271, 19.696], [7.646, 2.277, 15.634], [5.943, 6.836, 17.688], [6.769, 9.054, 12.87], [5.751, 8.336, 16.038], [7.749, 6.992, 12.066], [0.89, 3.087, 14.336], [3.0, 0.001, 14.437], [2.72, 4.176, 15.361], [4.573, 4.983, 16.125], [9.574, 3.695, 15.705]]}, "notes_on_the_results": {"known_limit": "Where our DFT code holds a lanthanide's 4f shell in the core, it uses pslibrary's PAW files with an added f projector. That projector was set by agreement with VASP, so a repeat in VASP isn't wholly independent. "}, "run_times": ["melt and quench of 2 cells with the learned potential PET-MAD, 64 runs (163 atoms): 2,783 to 5,676 s each on 4 vCPUs (AMD EPYC, Intel Xeon).", "r²SCAN relaxation in our DFT code, 128 runs (163 atoms): 131 to 1,271 s each on 16 vCPUs (AMD EPYC, Intel Xeon).", "HSE06 single point in our DFT code, 4 runs (163 atoms): 660 to 1,453 s each on 16 vCPUs (Intel Xeon)."]}